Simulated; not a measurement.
{"title": "Selective deposition: Ru(tmm)(CO)₃ [tricarbonyl(trimethylenemethane)ruthenium] on a layer of the inhibitor AcOH [acetic acid] on methylated amorphous SiO₂ (a model of SiOCH), with 2.8 Si–CH₃ and 1.4 OH per nm²", "layer": {"each_molecule_binds_by": "AcOH + OH* → C₂H₃O₂* + H₂O", "molecules_in_the_full_cell": 1, "molecules_per_nm2": 0.7, "note": "The layer is taken as given here, whether or not it would form and last at a process's temperature."}, "notation": "A star marks what is bound to the surface, and an inhibitor's group is written as its formula in square brackets.", "series": [{"series": "Selective deposition: Ru(tmm)(CO)₃ [tricarbonyl(trimethylenemethane)ruthenium] on a layer of AcOH [acetic acid] on each surface", "what_changes": "the surface"}, {"series": "Selective deposition: each precursor on a layer of AcOH [acetic acid] on methylated amorphous SiO₂ (a model of SiOCH), with 2.8 Si–CH₃ and 1.4 OH per nm²", "what_changes": "the precursor"}, {"series": "Selective deposition: Ru(tmm)(CO)₃ [tricarbonyl(trimethylenemethane)ruthenium] on a layer of each inhibitor on methylated amorphous SiO₂ (a model of SiOCH), with 2.8 Si–CH₃ and 1.4 OH per nm²", "what_changes": "the inhibitor"}], "method": {"slab": "The slab was cut from a glass that the learned potential PET-MAD-S 1.6 quenched from the melt, and that r²SCAN+rVV10 relaxed to zero stress. Its lower part is held, and the cut bonds there are capped with H or OH. That potential chose which silanols to condense, and CH₃ then took the place of four of the six OH that were left. One OH lies in the open, and the other is sheltered, on a Si that also bears a CH₃. r²SCAN+rVV10 relaxed that, and found none of a learned potential's annealed forms lower. Learned potentials proposed the layer's packing. For this record DFT relaxed all but the 34 held atoms of the slab's 114 (Si₂₉C₆H₂₂O₅₇), in a periodic cell of 12.05 by 12.04 Å at 91° (1.45 nm²) that is 30 Å high.", "dft": "Plane-wave PAW DFT, with a cutoff of 540 eV (around which the plane waves fade out), the Γ point alone, Gaussian smearing of 0.01 eV and a dipole correction. Each gas is one molecule in a box, at the same cutoff. Structures were converged on r²SCAN+rVV10's own forces, to 0.05 eV/Å, or at worst 0.1, unless a doubt says otherwise, by our optimiser, in which a learned potential only chooses the next point. Each energy is then a single point with a search for lower electronic states, magnetic ones included. The values in HSE06-D3(BJ), optB88-vdW, rev-vdW-DF2 and ωB97M-V are such single points on r²SCAN+rVV10's structures, and not those methods' own minima or saddles.", "search": "The structures were proposed by the potential PET-MAD (PET-MAD-S 1.6, learned from r²SCAN without spin), with D3(BJ) added. For binding, the whole precursor was dropped on the layer from up to 32 starts, and the lowest were briefly annealed with the layer. A reaction's own start counts as bound too, unless the potential's way in to it has a hump that would hinder it. A lower start behind such a hump is noted, or listed as a reaction if it binds by over 1.8 eV. Each search's energies count from the lowest, in DFT, of a few forms of the layer alone, among them any lower one that it had itself made. These reactions were searched, unless a note says otherwise: the sort that is fastest on the clean face and up to two others, at the roomiest places that the layer leaves, and the likeliest of a few sorts of attack on the inhibitor. For each, the precursor was lowered into the layer from up to 32 starts, held with its bonds half made, and annealed. The lowest structures were climbed to saddles, or scanned along those bonds. Where the top was low, the precursor was also drawn back out by stages, to look for a higher point on its way in. DFT then converged the best path's top and its products, but didn't follow the path between them. A saddle has a negative curvature in DFT along the reacting bonds, and may have soft unstable motions besides. Where none was reached, the top is a structure that springs held, without the springs' energy, which can lie above or below the true saddle. Where the way in has a top too, the values are for the one whose free energy at 500 K is estimated to be higher, and each rate takes whichever is higher by its own method and temperature. A second learned potential also annealed some of the best structures, and its structure is used where DFT found that clearly lower. A lower pose or path, or another reaction altogether, may exist.", "states": "All of these are r²SCAN+rVV10's, unless a key names another method. An atom's number is its place in the cell, and a bonded neighbour is any atom within about 1.3 times the sum of the covalent radii, which at a saddle can be a mere contact. Energies count from the surface before the step, with any arriving gas far away. A slab's gap and edges are those of the whole thin slab at its k-points, surface states and underside included, so they aren't the material's own. The dipole is the whole cell's, and is positive where its positive end is on top. The room above a site is the mean distance to the inhibitors' nearest heavy atom from points 1.5, 3 and 4.5 Å above it, each counted up to 6 Å. Positions are those of the precursor and the atoms that hold it, with the vacuum along +z.", "rates": "Rates are by transition-state theory, from each named method's energies on r²SCAN+rVV10's structures, with a value for each temperature. The spread is the range of the methods' logarithms. rev-vdW-DF2 and optB88-vdW are close kin, so their agreement shows little. Gases are ideal, with their translation, rigid rotation, symmetry number and spin. Estimated vibrations come from a rule of ours, which turns a gas's rigid motions into soft vibrations and is fitted to calculated ones, so their prefactors are only typical ones. On 919 calculated states, most of them outside that fit, it misses the free energy's thermal part by 12% on average (about 13-fold in a rate at 280 °C), and by far more with bulky ligands, so it's shifted to match a like calculated state where there is one. For a bulky precursor that is bonded or reacting on an insulator's layer, that shift instead comes from fits of ours to how tightly its structure is held, made on about 4,000 calculated states. With each face left out in turn, they miss those states' thermal part by 5% on average (about threefold in a rate at 250 °C). They're less sure in the most crowded states, and at a top that is no saddle. Every site is taken to cover 0.2 nm², to match the calculated one, to ignore its neighbours and to trap each molecule that strikes it while it's empty. Desorption follows from that by detailed balance. “At once” marks a constant over kT/h, about 10¹³ s⁻¹, where this theory fails and no spread is given. A reaction's rate is how fast an unreacted site is converted for good, if that were its only reaction. A product can fall back until its by-product leaves, or until a further step uses it up, which is assumed to take a second. Only the time that a site spends unreacted is counted, so a rate can exceed that step's. The rate includes the wait for a molecule, so it can't exceed the collisions, and methods that all reach that limit may still differ on the barrier. Tunnelling, other conformers and a weakly bound molecule's free gliding are left out, so the spread isn't the whole error. These are single steps on an ideal face, and not rates of growth."}, "known_errors": ["This method's transition states missed our check against measurements: r²SCAN+rVV10 put 18 of 19, mostly of small molecules on silicon and metals, lower against the gas than experiments do, and was off by 0.38 eV on average (76% of their mean size, or 3.7 decades in a rate at 250 °C), and rev-vdW-DF2 by 0.30 eV (59%). A second check judged r²SCAN+rVV10's mean errors by pass marks that we fixed beforehand. Its measurements are mostly of small molecules, and its desorptions mostly of weakly bound ones, near 200 K. The 55 free-energy barriers to desorption from metals were 22% off, mostly too high, which passes, but is no better than guessing one value for all (rev-vdW-DF2 was 30% off, mostly too low, and misses). Without Au and Ag r²SCAN+rVV10's error is 32%, which would miss. The 31 on bare oxides and graphite were 18% off, which passes (rev-vdW-DF2 was 29% off, and misses). The 20 prefactors of desorption were 1.5 decades off, mostly too high, which only just passes, but is no better than guessing one value for all. The 16 free-energy barriers to a first reaction on metals were 26% off, mostly too low, which misses (rev-vdW-DF2 was 26% off, mostly too low, and misses). The 14 free-energy barriers to a layer's decomposition on metals were 51% off, mostly too high, which misses, and is no better than guessing one value for all (rev-vdW-DF2 was 50% off, and misses). The worst was four times too high, in a perfect layer that left its fragments no free site, and 3 more layers gave no value. The 10 chances that a precursor reacts at a collision were 4.2 decades off, too high in 8, which misses, and is no better than guessing one value for all (rev-vdW-DF2 was 4.0 decades off, too high in 8, and misses). About half of those references are our estimates from the dose that saturates a face, whereas the calculation is for its best site. The 12 chances that H₂ or CH₄ reacts at a collision with a metal were 1.6 decades off, too high in 12, which passes (rev-vdW-DF2 was 1.0 decades off, too high in 10, and passes). The 43 full layers' densities were 27% off, which misses. On metals the outcome was right for 42 of 43 molecules that react on heating, and 18 of 27 that leave whole, which misses. Another 5 of its slowest cases hadn't ended. No rate was checked for a precursor of Mo, Ru or Hf, on a native oxide, or for any precursor on a layer.", "The layer is one packing in a small periodic cell, on an ideal slab, and a missing molecule repeats in every cell. A real layer has a range of gaps, and boundaries and dirt, and can spread aside to make room. A co-reactant can also change it, as by hydrolysing a silane's remaining ligands. So these numbers don't say whether a real film grows. No barrier in a layer has been checked against a measurement.", "Forty cases on layers were searched again, from another seed and with twice the effort. In r²SCAN+rVV10, 76 bound states moved by 0.06 eV on average (5% of the binding), and three were lower by 0.2 to 0.9 eV. 126 reactions' tops moved by 0.15 eV (13% of their mean distance from the gas's level): 12 were lower by 0.2 to 1.3 eV, and 14 higher by 0.2 to 1.0. So the fastest rate at 250 °C moved over a hundredfold on 17 of 75 faces. Both searches share their potentials and their rules for sites, and can miss the same path.", "Outside the rates, energies are electronic ones, extrapolated to no smearing, with no zero-point, thermal or entropy terms and no spin–orbit coupling. They hold for this slab and coverage, and the slab's size wasn't varied for this case.", "These are calculated steps on ideal slabs, and no forecast of whether or where a film grows, even where the methods agree. A rule that we built on such steps called 22 of 50 published cases of selective deposition rightly (44%), where always saying “no selectivity” gets 25.", "The SiOCH slab may not be in its lowest form. "], "doubts": ["This is one patch of 1.5 nm² of one glass, whose sites differ from each other and from other patches'. It has strained small rings, and hollows about 5 Å deep. Its methyls are all on top, where a real low-k film also has them inside, and often pores."], "on_the_full_layer": {"the_layer_alone": {"room_above_the_roomiest_site_Å": 6.0, "gap_eV": {"r²SCAN+rVV10": 5.8, "HSE06-D3(BJ)": 6.88}, "band_edges_from_the_vacuum_eV": {"r²SCAN+rVV10": {"highest_filled": -6.81, "lowest_empty": -1.02}, "HSE06-D3(BJ)": {"highest_filled": -7.73, "lowest_empty": -0.85}}, "dipole_e_Å": 0.18}, "binding": {"value": {"quantity": "adsorption energy of the whole precursor, which is negative where it binds", "eV": {"r²SCAN+rVV10": -0.52, "HSE06-D3(BJ)": -0.59, "optB88-vdW": -0.68, "rev-vdW-DF2": -0.46, "ωB97M-V": -0.56}, "agreement": "The slab's 5 methods with dispersion agree on the sign, and span 0.22 eV, or 42% of r²SCAN+rVV10's value."}, "held_by": "no bond or hydrogen bond, going by distances", "shortest_distances_Å": {"its H to the face's Si": 2.95}, "height_of_its_Ru_above_the_undisturbed_layer's_highest_heavy_atom_Å": 1.2, "bader_charge_of_the_bound_molecule_e": 0.0}, "reactions": [{"sort": "addition of the face's O–H to its tmm ligand and its Ru", "equation": "O–H* + Ru(tmm)(CO)₃ → O–Ru(CO)₃(tmm·H)*"}, {"sort": "loss of its CO to the gas", "equation": "Ru(tmm)(CO)₃ → Ru(tmm)(CO)₂* + CO", "outcome": "DFT converged a saddle. On the way in between the inhibitors, the potential found no hump that lay above both its own top of the reaction and a level 1.1 eV under the gas.", "doubts": ["Some of these results are doubtful; see the notes after them."], "values": [{"quantity": "energy of the saddle, from the layer and the gas apart", "eV": {"r²SCAN+rVV10": 1.22, "HSE06-D3(BJ)": 1.19, "optB88-vdW": 0.97, "rev-vdW-DF2": 1.28, "ωB97M-V": 1.02}, "agreement": "The slab's 5 methods with dispersion agree on the sign, and span 0.31 eV, or 25% of r²SCAN+rVV10's value."}, {"quantity": "barrier, from the bound precursor to the saddle", "eV": {"r²SCAN+rVV10": 1.74, "HSE06-D3(BJ)": 1.78, "optB88-vdW": 1.65, "rev-vdW-DF2": 1.74, "ωB97M-V": 1.58}, "agreement": "The slab's 5 methods with dispersion span 0.20 eV, or 11% of r²SCAN+rVV10's value."}, {"quantity": "that top less the same reaction's on the clean face, each from its own reactants apart, in its own cell and at its own best site, which needn't be the same one", "eV": {"r²SCAN+rVV10": 0.02, "HSE06-D3(BJ)": 0.04, "optB88-vdW": 0.02, "rev-vdW-DF2": 0.08, "ωB97M-V": -0.09}, "agreement": "The slab's 5 methods with dispersion disagree on the sign, and span 0.17 eV."}, {"quantity": "reaction energy with all the products on the surface, from the layer and the gas apart", "eV": {"r²SCAN+rVV10": 0.94, "HSE06-D3(BJ)": 0.85, "optB88-vdW": 0.7, "rev-vdW-DF2": 1.03, "ωB97M-V": 0.59}, "agreement": "The slab's 5 methods with dispersion agree on the sign, and span 0.44 eV, or 47% of r²SCAN+rVV10's value."}, {"quantity": "reaction energy with its last product in the gas, from the layer and the gas apart", "eV": {"r²SCAN+rVV10": 1.08, "HSE06-D3(BJ)": 1.02, "optB88-vdW": 0.9, "rev-vdW-DF2": 1.15, "ωB97M-V": 0.75}, "agreement": "The slab's 5 methods with dispersion agree on the sign, and span 0.40 eV, or 37% of r²SCAN+rVV10's value."}], "states": [{"state": "the reaction's top", "energy_eV": 1.22, "lengths_Å": {"Ru115–O80": 2.71, "Ru115–C126": 2.79}, "height_of_its_Ru_above_the_undisturbed_layer's_highest_heavy_atom_Å": 0.6, "bonded_neighbours_Å": {"O80": "Si75 1.63, Si79 1.66", "Ru115": "C130 1.88, C128 1.89, C117 2.07, C119 2.13, C118 2.25, C116 2.29", "C126": "O127 1.13"}, "bader_charges_e": {"O80": -1.67, "Ru115": 0.87, "C126": 1.14}, "gap_eV": {"r²SCAN+rVV10": 2.99, "HSE06-D3(BJ)": 3.89}, "dipole_e_Å": -0.14}, {"state": "the products on the surface", "energy_eV": 0.94, "lengths_Å": {"Ru115–O80": 2.31, "Ru115–C126": 5.32}, "height_of_its_Ru_above_the_undisturbed_layer's_highest_heavy_atom_Å": 0.2, "bonded_neighbours_Å": {"O80": "Si75 1.65, Si79 1.68, Ru115 2.31", "Ru115": "C130 1.88, C128 1.89, C117 2.06, C119 2.15, C118 2.24, C116 2.25, O80 2.31", "C126": "O127 1.13"}, "bader_charges_e": {"O80": -1.65, "Ru115": 0.89, "C126": 1.2}, "gap_eV": {"r²SCAN+rVV10": 3.76, "HSE06-D3(BJ)": 4.74}, "dipole_e_Å": -0.29}, {"state": "the surface without what leaves", "energy_eV": 1.08, "lengths_Å": {"Ru115–O80": 2.33}, "height_of_its_Ru_above_the_undisturbed_layer's_highest_heavy_atom_Å": 0.2, "bonded_neighbours_Å": {"O80": "Si75 1.65, Si79 1.69, Ru115 2.33", "Ru115": "C130 1.88, C128 1.88, C117 2.06, C119 2.14, C118 2.24, C116 2.26, O80 2.33"}, "bader_charges_e": {"O80": -1.65, "Ru115": 0.89}, "gap_eV": {"r²SCAN+rVV10": 3.77, "HSE06-D3(BJ)": 4.71}, "dipole_e_Å": -0.29}], "positions_Å": {"the reaction's top": "Si75 1.13 8.45 14.36; Si79 -0.75 6.41 14.90; O80 0.08 7.77 15.40; Ru115 0.18 8.16 18.08; C116 1.69 9.86 18.30; C117 0.32 10.18 18.50; C118 -0.54 10.17 17.36; C119 -0.26 9.52 19.65; H120 2.33 9.76 19.16; H121 2.16 10.12 17.36; H122 -1.60 10.33 17.49; H123 -0.13 10.42 16.39; H124 -1.32 9.65 19.84; H125 0.35 9.40 20.53; C126 2.59 7.33 16.96; O127 3.61 7.15 17.42; C128 0.94 6.84 19.19; O129 1.34 6.11 19.98; C130 -1.52 7.35 18.08; O131 -2.59 6.94 18.21"}, "notes_on_the_results": {"doubts": ["Its saddle wasn't followed down to the reactants and the products."]}}, {"sort": "an attack at a lone pair of the inhibitor's O", "equation": "[C₂H₃O₂]* + Ru(tmm)(CO)₃ → [C₂H₃O₂]Ru(tmm)(CO)₂* + CO", "outcome": "DFT converged a saddle. On the way in between the inhibitors, the potential found no hump that lay above both its own top of the reaction and a level 1.1 eV under the gas.", "doubts": ["Some of these results are doubtful; see the notes after them."], "values": [{"quantity": "energy of the saddle, from the layer and the gas apart", "eV": {"r²SCAN+rVV10": 1.58, "HSE06-D3(BJ)": 1.5, "optB88-vdW": 1.31, "rev-vdW-DF2": 1.58, "ωB97M-V": 1.37}, "agreement": "The slab's 5 methods with dispersion agree on the sign, and span 0.27 eV, or 17% of r²SCAN+rVV10's value."}, {"quantity": "barrier, from the bound precursor to the saddle", "eV": {"r²SCAN+rVV10": 2.11, "HSE06-D3(BJ)": 2.08, "optB88-vdW": 1.98, "rev-vdW-DF2": 2.04, "ωB97M-V": 1.93}, "agreement": "The slab's 5 methods with dispersion span 0.18 eV, or 9% of r²SCAN+rVV10's value."}, {"quantity": "reaction energy with all the products on the surface, from the layer and the gas apart", "eV": {"r²SCAN+rVV10": 1.19, "HSE06-D3(BJ)": 1.05, "optB88-vdW": 0.92, "rev-vdW-DF2": 1.18, "ωB97M-V": 0.89}, "agreement": "The slab's 5 methods with dispersion agree on the sign, and span 0.30 eV, or 25% of r²SCAN+rVV10's value."}, {"quantity": "reaction energy with its last product in the gas, from the layer and the gas apart", "eV": {"r²SCAN+rVV10": 1.36, "HSE06-D3(BJ)": 1.25, "optB88-vdW": 1.15, "rev-vdW-DF2": 1.35, "ωB97M-V": 1.06}, "agreement": "The slab's 5 methods with dispersion agree on the sign, and span 0.30 eV, or 22% of r²SCAN+rVV10's value."}], "states": [{"state": "the reaction's top", "energy_eV": 1.58, "lengths_Å": {"Ru115–O111": 2.69, "Ru115–C126": 2.86}, "height_of_its_Ru_above_the_undisturbed_layer's_highest_heavy_atom_Å": 1.4, "bonded_neighbours_Å": {"O111": "C109 1.20", "Ru115": "C128 1.87, C130 1.89, C117 2.07, C119 2.13, C116 2.26, C118 2.29", "C126": "O127 1.13"}, "bader_charges_e": {"O111": -1.21, "Ru115": 0.89, "C126": 1.17}, "gap_eV": {"r²SCAN+rVV10": 2.99, "HSE06-D3(BJ)": 3.91}, "dipole_e_Å": -0.77}, {"state": "the products on the surface", "energy_eV": 1.19, "lengths_Å": {"Ru115–O111": 2.22, "Ru115–C126": 5.03}, "height_of_its_Ru_above_the_undisturbed_layer's_highest_heavy_atom_Å": 1.3, "bonded_neighbours_Å": {"O111": "C109 1.21, Ru115 2.22", "Ru115": "C128 1.88, C130 1.89, C117 2.06, C119 2.15, C116 2.24, C118 2.26, O111 2.22", "C126": "O127 1.13"}, "bader_charges_e": {"O111": -1.2, "Ru115": 0.92, "C126": 1.2}, "gap_eV": {"r²SCAN+rVV10": 3.43, "HSE06-D3(BJ)": 4.22}, "dipole_e_Å": -1.06}, {"state": "the surface without what leaves", "energy_eV": 1.36, "lengths_Å": {"Ru115–O111": 2.22}, "height_of_its_Ru_above_the_undisturbed_layer's_highest_heavy_atom_Å": 1.2, "bonded_neighbours_Å": {"O111": "C109 1.21, Ru115 2.22", "Ru115": "C128 1.87, C130 1.89, C117 2.06, C119 2.15, C116 2.24, C118 2.26, O111 2.22"}, "bader_charges_e": {"O111": -1.2, "Ru115": 0.93}, "gap_eV": {"r²SCAN+rVV10": 3.45, "HSE06-D3(BJ)": 4.23}, "dipole_e_Å": -1.06}], "notes_on_the_results": {"doubts": ["Its saddle wasn't followed down to the reactants and the products."]}}], "rates": {"celsius": [150, 250, 350], "gas_pressure_Pa": 10, "log10_collisions_with_a_site_per_second": [4.2, 4.2, 4.1], "the_whole_molecule": {"vibrations": "estimated", "entropy_of_adsorption_J_per_mol_K_at_250_C_and_1_bar": -184, "desorption": {"log10_rate_constant_per_second": {"r²SCAN+rVV10": [12.7, "at once", "at once"], "rev-vdW-DF2": ["at once", "at once", "at once"], "optB88-vdW": [10.8, 12.1, 13.0], "HSE06-D3(BJ)": [11.9, 13.0, "at once"], "ωB97M-V": [12.2, "at once", "at once"]}}, "log10_share_of_sites_taken_if_it_did_not_react": {"r²SCAN+rVV10": [-8.4, -9.4, -10.1], "rev-vdW-DF2": [-9.2, -10.0, -10.6], "optB88-vdW": [-6.6, -8.0, -8.8], "HSE06-D3(BJ)": [-7.7, -8.8, -9.6], "ωB97M-V": [-8.0, -9.1, -9.8], "spread": [2.6, 2.0, 1.8]}}, "reactions": [{"equation": "O–H* + Ru(tmm)(CO)₃ → O–Ru(CO)₃(tmm·H)*"}, {"equation": "Ru(tmm)(CO)₃ → Ru(tmm)(CO)₂* + CO", "vibrations": "estimated", "over_its_transition_state_from_the_bound_molecule": {"log10_prefactor_per_second_at_250_C": 13.3, "arrhenius_activation_energy_eV_at_250_C": {"r²SCAN+rVV10": 1.71, "rev-vdW-DF2": 1.72, "optB88-vdW": 1.62, "HSE06-D3(BJ)": 1.75, "ωB97M-V": 1.56}, "log10_rate_constant_per_second": {"r²SCAN+rVV10": [-7.1, -3.2, -0.6], "rev-vdW-DF2": [-7.2, -3.3, -0.6], "optB88-vdW": [-6.0, -2.3, 0.2], "HSE06-D3(BJ)": [-7.6, -3.6, -0.9], "ωB97M-V": [-5.2, -1.7, 0.7], "spread": [2.4, 1.9, 1.6]}}, "log10_reverse_rate_constant_per_second": {"r²SCAN+rVV10": [9.1, 9.7, 10.1], "rev-vdW-DF2": [9.3, 9.9, 10.3], "optB88-vdW": [9.2, 9.8, 10.2], "HSE06-D3(BJ)": [8.4, 9.1, 9.6], "ωB97M-V": [7.3, 8.2, 8.9], "spread": [2.0, 1.7, 1.4]}, "desorption_of_its_by_product": "at once", "log10_chance_that_a_colliding_molecule_reacts_before_it_leaves": {"r²SCAN+rVV10": [-19.7, -16.8, -14.8], "rev-vdW-DF2": [-20.6, -17.5, -15.3], "optB88-vdW": [-16.8, -14.5, -12.8], "HSE06-D3(BJ)": [-19.5, -16.6, -14.6], "ωB97M-V": [-17.4, -14.9, -13.2], "spread": [3.8, 3.0, 2.5]}, "log10_rate_per_site_per_second_if_it_were_the_only_reaction": {"r²SCAN+rVV10": [-15.5, -12.6, -10.6], "rev-vdW-DF2": [-16.3, -13.3, -11.2], "optB88-vdW": [-12.6, -10.3, -8.7], "HSE06-D3(BJ)": [-15.2, -12.4, -10.5], "ωB97M-V": [-13.2, -10.8, -9.1], "spread": [3.7, 3.0, 2.5]}}, {"equation": "[C₂H₃O₂]* + Ru(tmm)(CO)₃ → [C₂H₃O₂]Ru(tmm)(CO)₂* + CO, where the inhibitor's group is in square brackets", "vibrations": "estimated", "over_its_transition_state_from_the_bound_molecule": {"log10_prefactor_per_second_at_250_C": 13.5, "log10_rate_constant_per_second": {"r²SCAN+rVV10": [-11.3, -6.5, -3.3], "rev-vdW-DF2": [-10.5, -5.9, -2.8], "optB88-vdW": [-9.8, -5.3, -2.3], "HSE06-D3(BJ)": [-11.0, -6.3, -3.1], "ωB97M-V": [-9.1, -4.8, -1.9], "spread": [2.2, 1.7, 1.4]}}, "log10_rate_per_site_per_second_if_it_were_the_only_reaction": {"r²SCAN+rVV10": [-19.7, -16.0, -13.4], "rev-vdW-DF2": [-19.7, -15.9, -13.4], "optB88-vdW": [-16.4, -13.3, -11.2], "HSE06-D3(BJ)": [-18.6, -15.1, -12.7], "ωB97M-V": [-17.1, -13.9, -11.6], "spread": [3.3, 2.7, 2.2]}}]}}, "run_times": ["annealing of the layer with the learned potential PET-MAD and D3(BJ) (114 atoms): 529 s on 16 vCPUs (AMD EPYC).", "search for the precursor's poses on the layer with the learned potential PET-MAD and D3(BJ) (131 atoms): 964 s on 16 vCPUs (AMD EPYC).", "search for the precursor's reaction in the layer with the learned potential PET-MAD and D3(BJ), 3 runs (131 atoms): 2,734 to 5,376 s each on 16 vCPUs (AMD EPYC).", "r²SCAN+rVV10 relaxation of a molecule in the DFT code, with the learned potential PET-MAD choosing the steps, 2 runs (2 to 17 atoms): 14 to 42 s each on 8 vCPUs (AMD EPYC).", "r²SCAN+rVV10 single point of a molecule in the DFT code, with a search for lower electronic states, 2 runs (2 to 17 atoms): 18 to 45 s each on 8 vCPUs (AMD EPYC).", "r²SCAN+rVV10 relaxation, with the learned potential PET-MAD choosing the steps, 11 runs (114 to 131 atoms): 36 to 130 s each on 16 vCPUs (AMD EPYC, Intel Xeon).", "anneals by molecular dynamics, and relaxations with a learned potential, and not DFT, 5 runs (131 atoms): 69 to 171 s each on one shared H100.", "r²SCAN+rVV10 single point, with a search for lower electronic states, 10 runs (114 to 131 atoms): 60 to 225 s each on 16 vCPUs (AMD EPYC, Intel Xeon).", "r²SCAN+rVV10 search for a saddle in the DFT code, with the learned potential PET-MAD choosing the steps, 5 runs (131 atoms): 152 to 570 s each on 16 vCPUs (AMD EPYC, Intel Xeon).", "rev-vdW-DF2 single point, with a search for lower electronic states (114 atoms): 46 s on 16 vCPUs (AMD EPYC).", "optB88-vdW single point, with a search for lower electronic states (114 atoms): 68 s on 16 vCPUs (AMD EPYC).", "HSE06-D3(BJ) single point, with a search for lower electronic states (114 atoms): 15 s on one H200.", "ωB97M-V single point, with a search for lower electronic states (114 atoms): 30 s on one H200.", "rev-vdW-DF2 single point of a molecule in the DFT code, with a search for lower electronic states, 2 runs (2 to 17 atoms): 12 to 36 s each on 8 vCPUs (AMD EPYC).", "optB88-vdW single point of a molecule in the DFT code, with a search for lower electronic states, 2 runs (2 to 17 atoms): 10 to 38 s each on 8 vCPUs (AMD EPYC).", "HSE06-D3(BJ) single point of a molecule in the DFT code, with a search for lower electronic states (17 atoms): 16 s on one H200.", "ωB97M-V single point of a molecule in the DFT code, with a search for lower electronic states (17 atoms): 24 s on one H200.", "HSE06-D3(BJ) single point of a molecule in the DFT code, with a search for lower electronic states (2 atoms): 11 s on 8 vCPUs (AMD EPYC).", "ωB97M-V single point of a molecule in the DFT code, with a search for lower electronic states (2 atoms): 28 s on 8 vCPUs (AMD EPYC).", "rev-vdW-DF2 single points on 9 structures in the DFT code, with a search for lower electronic states (131 atoms): 416 s on 16 vCPUs (AMD EPYC).", "optB88-vdW single points on 9 structures in the DFT code, with a search for lower electronic states (131 atoms): 548 s on 16 vCPUs (AMD EPYC).", "HSE06-D3(BJ) single points on 9 structures in the DFT code, with a search for lower electronic states (131 atoms): 169 s on one H200.", "ωB97M-V single points on 9 structures in the DFT code, with a search for lower electronic states (131 atoms): 341 s on one H200."]}